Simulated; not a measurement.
{"formula": "Hf3Ir3GaGe2", "space_group": "P-62m", "property": "Bader charges", "method": {"name": "r²SCAN, with Bader's analysis of the density", "program": "our DFT code", "known_error": "In our tests on over 100 crystals, our DFT code's and VASP's mean charges of an element differed by 0.01 e in the median, and by about 0.3 e at most, in perchlorates, where our DFT code's match a calculation with all the electrons."}, "notes": ["A Bader charge is not an oxidation state: in a salt it's usually smaller, and in an alloy it also counts how the atoms share the space.", "Our own script averages the atoms' charges, and gives any maximum of the density on a bond between two like atoms of a non-metal or metalloid to those atoms.", "Electrons between the atoms, as in an electride, count as an atom's unless the density has a maximum there.", "The values leave out spin–orbit coupling."], "structure": {"cell": {"a": 6.522, "c": 3.997}, "sites": [["Hf", "3f", 0.4306, 0, 0], ["Ir", "3g", 0.7536, 0, 0.5], ["Ga", "1a", 0, 0, 0], ["Ge", "2d", "1/3", "2/3", 0.5]], "relaxed_in": "r²SCAN", "starting_structure": "a calculated one, made by putting other elements into a structure from the Materials Project or the Crystallography Open Database and relaxing it with the learned potential PET-OMat"}, "values": {"mean_charges_e": {"Hf": 1.71, "Ir": -1.32, "Ga": 0.3, "Ge": -0.72}, "mean_basin_volumes_Å3": {"Hf": 13.3, "Ir": 20.8, "Ga": 11.9, "Ge": 16.5}}, "ground_state": {"method": "r²SCAN", "program": "our DFT code", "energy_above_hull_meV_per_atom": 0, "magnetic_order": "none"}, "run_times": {"this_property": ["Our DFT code, r²SCAN single point with Bader charges (9 atoms, 832 k-points): 76 s on 4 vCPUs (AMD EPYC)."]}}